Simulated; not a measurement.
{"formula": "Ba2NiPdO5", "space_group": "Cmc2_1", "property": "orbital make-up of the electronic states", "method": {"name": "r²SCAN+U (U = 2.4 eV on Ni), with Löwdin's projections of the states", "program": "our DFT code", "known_error": "In our tests on eleven compounds of Cr to Ni, VASP's U, which acts on other orbitals than our DFT code's, gave the d states 1 to 9 points more of the valence edge, in one made the lowest empty state another band's, and moved the d states' centre up by up to 0.4 eV and the anion's p down by up to 0.6 in the five where those were compared, while another choice of orbitals often changes a share by 10 to 60% of itself."}, "notes": ["Our DFT code projects the states on free atoms' orbitals, made orthogonal by Löwdin's method, and our own script averages over energy, so counts and shares are approximate.", "A shell's centre is the mean energy of the middle 80% of its filled states, over all its element's atoms, and its marks are the means around their 10% and 90% points. Its count includes its share of the bonds, so a formally empty shell has one too.", "What a shell has below the lowest energy that is counted, as in the 2s bands of N, O and F, is left out, so its count can be short.", "Energies are from the Fermi level, and states are counted down to −12 eV, or −17 for Ba 5p. A shell may have gaps between its marks, so its centre is a mean and needn't be a level. Weight in a distant band can pull a mark far out, and the centre too.", "The U lowers the filled states of the shell that it acts on and raises the empty ones, so these figures depend on its size.", "Densities of states are of both spins, and are converged to about 5%, except beside narrow peaks and in dips. Those at the Fermi level are averaged over about 0.1 eV, so beside a steep edge they take in its tail.", "The rest of the states lies in shells that aren't named, such as most elements' outer s, or in no orbital, as between the atoms. Most metals' empty p shells aren't projected on, so their neighbours' counts and shares take in part of that weight.", "The empty d shell of Ba is projected on for the shares, and not for the counts.", "The d shell of Ba is wide enough to take in part of the neighbours' states, so its weight at the Fermi level can be too high.", "These states are calculated without spin–orbit coupling, which would split Ba 5p.", "The remaining notes are on the crystal's structure and ground state.", "r²SCAN+U can choose the wrong magnetic order, or give one to a crystal that really has none."], "caution": "The crystal's structure or ground state is in some doubt; see the notes after the results.", "values": {"filled_shells": {"Ba 5p": {"electrons_per_atom": 5.8, "centre_eV": -11.37, "lower_mark_eV": -12.0, "upper_mark_eV": -9.9}, "Ni 3d": {"electrons_per_atom": 8.1, "centre_eV": -3.9, "lower_mark_eV": -6.1, "upper_mark_eV": -1.3}, "Pd 4d": {"electrons_per_atom": 8.1, "centre_eV": -3.98, "lower_mark_eV": -5.9, "upper_mark_eV": -1.2}, "O 2p": {"electrons_per_atom": 5.1, "centre_eV": -2.92, "lower_mark_eV": -5.8, "upper_mark_eV": -1.0}}, "states_at_the_fermi_level_per_eV_per_atom": 0.15, "mean_states_per_eV_per_atom_in_ranges_from_the_fermi_level": {"−1.5 to 0 eV": 0.6, "−0.3 to 0 eV": 0.18, "0 to 0.3 eV": 0.19, "0 to 1.5 eV": 0.25}, "shares_at_the_fermi_level_percent": {"O 2p": 51, "Pd 4d": 24, "Ni 3d": 17, "Ba 5d": 3, "the rest": 6}, "states_at_the_fermi_level_per_eV_per_atom_of_its_element": {"Ba 5d": 0.019, "Ni 3d": 0.22, "Pd 4d": 0.32, "O 2p": 0.14}}, "structure": {"cell": {"a": 3.469, "b": 14.97, "c": 10.446}, "sites": [["Ba", "4a", 0, 0.1145, 0], ["Ba", "4a", 0, 0.1295, 0.3822], ["Ni", "4a", 0, 0.4382, 0.2334], ["Pd", "4a", 0, 0.2104, 0.6728], ["O", "4a", 0, 0.0718, 0.658], ["O", "4a", 0, 0.2875, 0.0552], ["O", "4a", 0, 0.3087, 0.2934], ["O", "4a", 0, 0.3434, 0.6874], ["O", "4a", 0, 0.4966, 0.3917]], "relaxed_in": "r²SCAN+U (U = 2.4 eV on Ni)", "starting_structure": "a calculated one from the Alexandria database"}, "ground_state": {"method": "r²SCAN+U", "program": "our DFT code", "energy_above_hull_meV_per_atom": 168, "magnetic_order": "ferromagnetic", "kind_of_order_is_decided_in_this_method": false}, "notes_on_the_results": {"notes": ["Within 1.5 eV of the Fermi level the density of states, per eV and atom and averaged over about 0.1 eV, is highest (1.18) at −1.00 eV. Within 1.5 eV of the Fermi level it is lowest (0.10) at −0.35 eV.", "The remaining notes are on the crystal's structure and ground state.", "The magnetic order is undecided, since the lowest states are too close to rank with confidence.", "The electrons with a U may settle in several states, and this is the lowest that a search found in this cell.", "The crystal comes out as a metal with its U, which suits insulators: a U favours moments, and an order of charges or orbitals that would open a gap can be missed."]}, "run_times": {"this_property": ["Our DFT code, r²SCAN+U single point with density of states, 2 runs (18 atoms, 484 k-points, 2,527-point k-mesh for the density of states, spin-polarised): 8.7 to 13 min each on 16 vCPUs (AMD EPYC).", "Of these, the runs added for the analysis of the shells (methods run: r²SCAN+U) used 3.5 vCPU-hours.", "Of these, the runs added for the analysis of the Fermi level (methods run: r²SCAN+U) used 2.3 vCPU-hours.", "A calculation may also rest on runs that weren't added for it."]}}